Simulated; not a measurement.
{"formula": "Sr2YS3", "space_group": "P-3m1", "property": "plasma frequency and Fermi velocity", "method": {"name": "r²SCAN", "program": "The DFT code and BoltzTraP2 26.3.1", "known_error": "In our tests on 28 metals, its plasma frequencies missed the measured ones by 13% in the median and were mostly too high, most of all in the magnets Fe and FeSn, at 1.7 and 2.6 times the measured."}, "notes": ["BoltzTraP2 interpolated the bands from 362 irreducible k-points. The sums over the Fermi surface are at 300 K, without spin–orbit coupling. The plasma frequency is Drude's, unscreened. All electrons are taken to have one mean free path λ, which isn't calculated. Correlations that make electrons heavier are left out."], "values": {"plasma_frequency_eV": 3.23, "rms_fermi_velocity_1e5_m_per_s": 6.5, "resistivity_times_mean_free_path_1e-16_ohm_m2": 31.2, "lowest_plasma_frequency_eV": 1.53, "highest_plasma_frequency_eV": 3.81, "resistivity_times_mean_free_path_along_best_axis_1e-16_ohm_m2": 22.5, "resistivity_times_mean_free_path_along_worst_axis_1e-16_ohm_m2": 133}, "structure": {"cell": {"a": 4.102, "c": 10.257}, "sites": [["Sr", "2d", "1/3", "2/3", 0.3274], ["Y", "1a", 0, 0, 0], ["S", "1b", 0, 0, 0.5], ["S", "2d", "1/3", "2/3", 0.8507]], "relaxed_in": "r²SCAN", "starting_structure": "a calculated one from the Open Quantum Materials Database"}, "ground_state": {"method": "r²SCAN", "program": "dft", "energy_above_hull_meV_per_atom": 30, "magnetic_order": "none"}, "notes_on_the_results": {"notes": ["The plasma frequency is 3.81 eV in the ab plane and 1.53 along c, with a root mean square of 3.23. On their own k-mesh, these sums have 0.24 states per eV and atom at the Fermi level.", "The resistivity times λ is 22.5 × 10⁻¹⁶ Ω m² in the ab plane and 133 along c, with a harmonic mean of 31.2."]}, "run_times": {"this_property": ["r²SCAN single point with band energies, 2 runs (6 atoms, 400 k-points): 11 s (bands at 68 k-points) and 12 s (bands at 183 k-points) on 4 vCPUs (AMD EPYC).", "r²SCAN single point with band energies, 3 runs (6 atoms, 400 k-points): from 7 s (bands at 362 k-points) to 14 s (bands at 320 k-points) on 16 vCPUs (AMD EPYC), summing to 30 s.", "BoltzTraP2, band interpolation and Boltzmann transport, 3 runs (6 atoms, 2 bands): from 3 s (362 irreducible k-points) to 4 s (183 irreducible k-points) on 4 vCPUs (AMD EPYC), summing to 11 s.", "Together these used 10 vCPU-minutes."]}}